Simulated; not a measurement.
{"formula": "CaRu2Al10", "space_group": "Cmcm", "property": "electric field gradients and quadrupole couplings", "method": {"name": "r²SCAN", "program": "dft", "known_error": "In our tests on 74 crystals, 83 quadrupole couplings of various elements lay typically 10% from the measured ones, and within 25% four times in five, though small ones can be far off."}, "notes": ["The gradients are for atoms at rest. Vzz is the tensor's principal value of largest size. A coupling is the size of eQVzz/h, for the isotope's tabulated quadrupole moment Q (Stone, IAEA, INDC(NDS)-0833, 2021). A site's number counts its element's sites in the structure's order."], "caution": "Some of these results are doubtful; see the notes after them.", "values": {"sites": {"Ca": {"Vzz_1e21_V_per_m2": -0.35, "asymmetry": 0.72, "isotope": "43Ca", "quadrupole_coupling_size_MHz": 0.35, "highest_NQR_line_MHz": 0.071}, "Ru": {"Vzz_1e21_V_per_m2": 3.23, "asymmetry": 0.53, "isotope": "101Ru", "quadrupole_coupling_size_MHz": 35.9, "highest_NQR_line_MHz": 10.3}, "Al1": {"Vzz_1e21_V_per_m2": -3.92, "asymmetry": 0.03, "Vzz_axis": "along b (towards a neighbouring Ru)", "isotope": "27Al", "quadrupole_coupling_size_MHz": 13.9, "highest_NQR_line_MHz": 4.17}, "Al2": {"Vzz_1e21_V_per_m2": 2.58, "asymmetry": 0.23, "Vzz_axis": "at 65° to its shortest bond (to Al)", "isotope": "27Al", "quadrupole_coupling_size_MHz": 9.16, "highest_NQR_line_MHz": 2.72}, "Al3": {"Vzz_1e21_V_per_m2": 3.47, "asymmetry": 0.06, "Vzz_axis": "at 49° to its shortest bond (to Al)", "isotope": "27Al", "quadrupole_coupling_size_MHz": 12.3, "highest_NQR_line_MHz": 3.69}, "Al4": {"Vzz_1e21_V_per_m2": 0.38, "asymmetry": 0.58, "Vzz_axis": "along b", "isotope": "27Al", "quadrupole_coupling_size_MHz": 1.34, "highest_NQR_line_MHz": 0.381}, "Al5": {"Vzz_1e21_V_per_m2": 3.27, "asymmetry": 0.58, "Vzz_axis": "along a", "isotope": "27Al", "quadrupole_coupling_size_MHz": 11.6, "highest_NQR_line_MHz": 3.29}}}, "structure": {"cell": {"a": 9.063, "b": 10.247, "c": 9.089}, "sites": [["Ca", "4c", 0, 0.1244, 0.25], ["Ru", "8d", 0.25, 0.25, 0], ["Al", "8e", 0.2267, 0, 0], ["Al", "8f", 0, 0.1578, 0.5997], ["Al", "8f", 0, 0.3763, 0.0463], ["Al", "8g", 0.151, 0.6291, 0.25], ["Al", "8g", 0.2255, 0.3634, 0.25]], "relaxed_in": "r²SCAN", "starting_structure": "a calculated one from the Alexandria database"}, "ground_state": {"method": "r²SCAN", "program": "dft", "energy_above_hull_meV_per_atom": 0, "magnetic_order": "none"}, "notes_on_the_results": {"notes": ["By Löwdin's projections, Al1's p orbital along the axis of Vzz holds 0.81 electrons, and the two across it 0.65 each on average; Al3's p orbital along the axis of Vzz holds 0.60 electrons, and the two across it 0.77 each on average; Al5's p orbital along the axis of Vzz holds 0.65 electrons, and the two across it 0.78 each on average. These counts move charge from anions to cations, so they compare only between sites with like neighbours, and to about 0.03 electron. In our tests an imbalance of under 0.2 electron followed the gradient poorly.", "At Ca and Ru, a coarser mesh of k-points may change the gradient by up to a quarter, or by 0.04 × 10²¹ V/m² where it is small."]}, "run_times": {"this_property": ["r²SCAN single point with electric field gradients, 2 runs (26 atoms): 12 s (128 k-points) and 15 s (256 k-points) on 16 vCPUs (AMD EPYC).", "r²SCAN single point (26 atoms, 240 k-points): 23 s on 16 vCPUs (AMD EPYC).", "Together these used 13 vCPU-minutes."]}}